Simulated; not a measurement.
{"formula": "KAgY2F8", "space_group": "Pmmm", "property": "effective masses", "method": {"name": "r²SCAN without spin–orbit coupling or phonons, as the bare bands' conductivity masses, averaged over each edge's carriers at 300 K", "program": "The DFT code and BoltzTraP2 26.3.1", "known_error": "We have no test on bands as narrow as its holes', whose masses depend strongly on the functional, and whose real carriers often hop as small polarons, while in our tests the electrons' masses of 12 semiconductors were 8% off HSE06's."}, "notes": ["A carrier's mass is the harmonic mean over directions.", "The distance to the next band is the least at one k-point, among the states within 0.1 eV of the edge.", "Values are capped at 50 mₑ. A heavier mass is only rough, and the interpolation's noise can make it far too light.", "The remaining notes are on the crystal's structure and ground state.", "r²SCAN puts Cu's and Ag's filled d levels too high, so such a compound's gap is typically 1 to 2 eV too narrow, and can close."], "values": {"electron_mass_mₑ": 0.76, "electron_masses_by_direction_mₑ": {"along b": 0.64, "along a": 0.73, "along c": 0.96}, "electron_density_of_states_mass_mₑ": 0.75, "effective_density_of_conduction_states_at_300_K_per_cm3": 1.6e+19, "conduction_bottom_at": "Γ", "distance_to_the_next_conduction_band_eV": 1.77, "hole_mass_mₑ": 12, "hole_masses_by_direction_mₑ": {"along b": 4.5, "along a": 46, "along c": "over 50"}, "hole_density_of_states_mass_mₑ": 21, "effective_density_of_valence_states_at_300_K_per_cm3": 2.4e+21, "valence_top_at": "Γ", "distance_to_the_next_valence_band_eV": 0.0}, "structure": {"cell": {"a": 3.829, "b": 6.008, "c": 7.643}, "sites": [["K", "1a", 0, 0, 0], ["Ag", "1c", 0, 0, 0.5], ["Y", "2t", 0.5, 0.5, 0.2516], ["F", "2o", 0.5, 0.2935, 0], ["F", "2p", 0.5, 0.2873, 0.5], ["F", "4u", 0, 0.2906, 0.2554]], "relaxed_in": "r²SCAN", "starting_structure": "a calculated one from the Alexandria database"}, "ground_state": {"method": "r²SCAN", "program": "dft", "energy_above_hull_meV_per_atom": 44, "magnetic_order": "none"}, "notes_on_the_results": {"notes": ["Holes, whose edge lies at Γ: 4.46 mₑ along b, 46.3 along a and 240 along c, with a harmonic mean of 12.0. Their density-of-states mass, with all bands and valleys, is 21.2 mₑ. At the edge's own wavevector, the next band lies 0.02 eV lower. Among the states within 0.1 eV of the edge, that vertical distance falls to zero."]}, "run_times": {"this_property": ["r²SCAN single point with band energies, 2 runs (12 atoms, 48 k-points): 20 s (bands at 60 k-points) and 22 s (bands at 88 k-points) on 4 vCPUs (Intel Xeon).", "r²SCAN single point with band energies, 3 runs (12 atoms, 48 k-points): from 10 s to 16 s (both of those: bands at 320 k-points) on 16 vCPUs (Intel Xeon), summing to 37 s.", "BoltzTraP2, band interpolation and Boltzmann transport (12 atoms, 5 bands, 390 irreducible k-points): 3 s on 4 vCPUs (AMD EPYC).", "Together these used 13 vCPU-minutes."]}}